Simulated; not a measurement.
{"formula": "CaCdUF8", "space_group": "I-4m2", "property": "band gap", "method": {"name": "HSE06, without phonons or spin–orbit coupling", "program": "dft", "known_error": "We have no test on such magnets, and in our tests on four magnetic dioxides of actinides HSE06 missed the measured gap by 0.3 eV on average."}, "notes": ["The least direct gap is taken within one spin.", "Spin–orbit coupling, which is left out, splits a partly filled f shell, and may change this gap markedly.", "Coordinates of k are in the reciprocal axes of the conventional cell.", "The remaining notes are on the crystal's structure and ground state.", "The ground state's moments on uranium are the spins alone, without the orbital moments that spin–orbit coupling brings. The real moments on uranium, and their order, may be quite different, or they may vanish.", "r²SCAN+U can choose the wrong magnetic order, or give one to a crystal that really has none."], "caution": "The crystal's structure or ground state is in some doubt; see the notes after the results.", "values": {"band_gap_eV": 3.43, "gap_type": "indirect", "valence_top_at": "zone-boundary point k = (0.5, 0, 0.5)", "conduction_bottom_at": "Γ", "least_direct_gap_eV": 3.47, "least_direct_gap_at": "zone-boundary point k = (0.5, 0, 0.5)", "band_gap_with_spin_orbit_eV": null, "sizes_of_the_largest_moments_within_atomic_spheres_μB": {"U": 1.72}}, "structure": {"cell": {"a": 5.463, "c": 10.994}, "sites": [["Ca", "2a", 0, 0, 0], ["Cd", "2c", 0, 0.5, 0.25], ["U", "2d", 0, 0.5, 0.75], ["F", "16j", 0.2347, 0.2425, 0.8663]], "relaxed_in": "r²SCAN+U (U = 1 eV on uranium)", "starting_structure": "a calculated one, made by putting other elements into a structure from the Materials Project or the Crystallography Open Database and relaxing it with the learned potential PET-OMat"}, "ground_state": {"method": "r²SCAN+U", "program": "dft", "energy_above_hull_meV_per_atom": 79, "band_gap_eV": 1.86, "band_gap_with_spin_orbit_eV": 1.81, "magnetic_order": "ferromagnetic", "kind_of_order_is_decided_in_this_method": false}, "notes_on_the_results": {"notes": ["Both edges belong to the majority spin.", "HSE06 with spin–orbit coupling isn't set up here for magnets. The change that the coupling makes in r²SCAN+U would leave a gap of 3.38 eV, but what it does to this partly filled shell there needn't hold in HSE06.", "The remaining notes are on the crystal's structure and ground state.", "The magnetic order is undecided, since the lowest states are too close to rank with confidence."]}, "run_times": {"this_property": ["HSE06 single point with band energies, 2 runs (11 atoms, 75 k-points, bands at 5 k-points, spin-polarised): 80 to 86 s each on 16 vCPUs (AMD EPYC).", "PBEsol+U single point, 2 runs (11 atoms, 16 k-points, spin-polarised): 9 to 11 s each on 4 vCPUs (Intel Xeon).", "PBEsol+U search for the lowest filling of the orbitals (11 atoms, 16 k-points, spin-polarised, light settings): 23 s on 4 vCPUs (Intel Xeon).", "Together these used 47 vCPU-minutes."]}}